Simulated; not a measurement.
{"formula": "NaLiCe2S4", "space_group": "Imma", "property": "orbital make-up of the electronic states", "method": {"name": "r²SCAN, with Löwdin's projections of the states", "program": "our DFT code", "known_error": "In our tests on 61 crystals, our DFT code and VASP agreed within 0.05 eV on a centre and 1 point on a share nine times in ten, but another choice of orbitals often changes a share by 10 to 60% of itself, and typically moves a centre by 0.1 eV, or by 0.3 for an early metal's d and 0.7 for a metal's p."}, "notes": ["Our DFT code projects the states on free atoms' orbitals, made orthogonal by Löwdin's method, and our own script averages over energy, so counts and shares are approximate.", "A shell's centre is the mean energy of the middle 80% of its filled states, over all its element's atoms, and its marks are the means around their 10% and 90% points. Its count includes its share of the bonds, so a formally empty shell has one too.", "Energies are from the valence-band top, and states are counted down to −12 eV, or −17 for Ce 5d and S 3p. A shell may have gaps between its marks, so its centre is a mean and needn't be a level. Weight in a distant band can pull a mark far out, and the centre too.", "The shares of the highest filled and the lowest empty state are means over any states that are degenerate with them. Those within 0.3 eV can differ, since a flatter band nearby can outweigh that state.", "The rest of the states lies in shells that aren't named, such as most elements' outer s, or in no orbital, as between the atoms. Most metals' empty p shells aren't projected on, so their neighbours' counts and shares take in part of that weight.", "The d shell of Ce is wide enough to take in part of the neighbours' states, so its weight in the filled states can be too high.", "These states are calculated without spin–orbit coupling, which would split Ce 4f.", "The remaining notes are on the crystal's structure and ground state.", "r²SCAN leaves the 4f electron of trivalent Ce at the Fermi level, which can make an insulator a metal. A partly filled 4f shell has several states in r²SCAN, and a calculation can end in one that is up to 0.1 eV per atom above the lowest.", "Beside the open 4f shell of trivalent Ce, Eu or Yb, the gap in r²SCAN usually opens at the 4f levels, and was 4 to 8 times too narrow in our tests on five oxides.", "r²SCAN can choose the wrong magnetic order, or give one to a crystal that really has none."], "caution": "The crystal's structure or ground state is in some doubt; see the notes after the results.", "values": {"filled_shells": {"Ce 5d": {"electrons_per_atom": 1.7, "centre_eV": null, "lower_mark_eV": null, "upper_mark_eV": -2.8}, "Ce 4f": {"electrons_per_atom": 1.2, "centre_eV": -0.41, "lower_mark_eV": -2.7, "upper_mark_eV": 0.0}, "S 3p": {"electrons_per_atom": 4.8, "centre_eV": -3.21, "lower_mark_eV": -4.2, "upper_mark_eV": -2.4}}, "shares_within_0.3_eV_of_the_valence_band_top_percent": {"Ce 4f": 99, "Ce 5d": 1}, "shares_within_0.3_eV_of_the_conduction_band_bottom_percent": {"Ce 5d": 57, "Ce 4f": 36, "S 3p": 3, "the rest": 4}, "shares_of_the_highest_filled_state_percent": {"Ce 4f": 99}, "shares_of_the_lowest_empty_state_percent": {"Ce 5d": 91, "S 3p": 4, "the rest": 5}, "other_spins_edge_below_the_valence_band_top_eV": 2.15, "other_spins_edge_above_the_conduction_band_bottom_eV": 0.21, "top_and_bottom_have_opposite_spins": false}, "structure": {"cell": {"a": 8.141, "b": 8.198, "c": 11.563}, "sites": [["Na", "4c", 0.25, 0.25, 0.25], ["Li", "4a", 0, 0, 0], ["Ce", "4b", 0, 0, 0.5], ["Ce", "4d", 0.25, 0.25, 0.75], ["S", "8h", 0, 0.0075, 0.7479], ["S", "8i", 0.2471, 0.25, 0.5035]], "relaxed_in": "r²SCAN", "starting_structure": "a calculated one from the Alexandria database"}, "ground_state": {"method": "r²SCAN", "program": "our DFT code", "energy_above_hull_meV_per_atom": 35, "magnetic_order": "ferromagnetic", "kind_of_order_is_decided_in_this_method": false}, "notes_on_the_results": {"notes": ["Part of Ce 5d lies far down, among the s bands, which pull its lower mark down to −12.7 eV, and can pull its centre too, which comes out at −4.53 eV, so neither is given as a value.", "The remaining notes are on the crystal's structure and ground state.", "The magnetic order is undecided, since the lowest states are too close to rank with confidence.", "The gap depends on the order: in r²SCAN and on the same k-points, another state, with opposed spins and no net moment, has a gap that is 0.08 eV wider."]}, "run_times": {"this_property": ["Our DFT code, r²SCAN single point with density of states (16 atoms, 5×5×5 k-mesh, 10×10×10 k-mesh for the density of states, spin-polarised): 2.8 min on 16 vCPUs (Intel Xeon)."]}}